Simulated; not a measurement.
{"title": "SiH₄(g) → SiH₃* + H*, at the two atoms of one dimer (bare Si and bare Ge) on otherwise H-covered Si(001)-2×1", "sort": "dissociative adsorption", "process": "epitaxy on Si from the vapour, or its doping, pretreatment or contamination", "equation": "SiH₄(g) → SiH₃* + H*", "surface": "H-covered Si(001)-2×1: rows of dimers, eight to a cell. Each dangling bond bears H, except at the reacting site. The site is the two atoms of one dimer (Si and Ge), which are bare. What it costs to uncover a site isn't counted. In the equation, * marks a group on the surface.", "molecules": ["silane"], "series": [{"series": "dissociative adsorption, as the site's atoms change (reaction: SiH₄(g) → SiH₃* + H*; crystal: Si; face: (001)-2×1; cover of the other sites: H; site: the two atoms of one dimer)", "what_changes": "the site's atoms", "here": "at the two atoms of one dimer (bare Si and bare Ge)"}, {"series": "dissociative adsorption, as the cover of the other sites changes (reaction: SiH₄(g) → SiH₃* + H*; crystal: Si; face: (001)-2×1; at the two atoms of one dimer (bare Si and bare Ge))", "what_changes": "the cover of the other sites", "here": "H"}, {"series": "dissociative adsorption, as the reaction changes (crystal: Si; face: (001)-2×1; cover of the other sites: H; at the two atoms of one dimer (bare Si and bare Ge))", "what_changes": "the reaction", "here": "SiH₄(g) → SiH₃* + H*"}, {"series": "dissociative adsorption, as the face changes (reaction: SiH₄(g) → SiH₃* + H*; crystal: Si; cover of the other sites: H; site's atoms: Si and Ge)", "what_changes": "the face", "here": "(001)-2×1, at the two atoms of one dimer (bare Si and bare Ge)"}], "method": {"slab": "The slab has 7 atomic layers, and was built at the bulk's r²SCAN+rVV10 lattice constants. Its lowest two layers are held, as is the underside's ending of H. The top's reconstruction and cover were chosen, and weren't tested against others. For this record DFT relaxed all but the 64 held atoms of the slab's 158 (GeSi₁₁₁H₄₆), in a periodic cell of 15.37 by 15.37 Å at 90° (2.36 nm²) that is 25 Å high.", "dft": "Plane-wave PAW DFT in our DFT code, with a cutoff of 510 eV (around which the plane waves fade out), the single k-point (0.25, 0.25), Gaussian smearing of 0.02 eV and a dipole correction. Each gas is one molecule in a box, at the same cutoff. Structures were converged on r²SCAN+rVV10's own forces, to 0.03 eV/Å unless a doubt says otherwise, by our optimiser, in which a learned potential only chooses the next point. Each energy is then a single point with a search for lower electronic states, magnetic ones included. The values in HSE06-D3(BJ), rev-vdW-DF2, RPBE and ωB97M-V are such single points on r²SCAN+rVV10's structures, and not those methods' own minima or saddles. RPBE has no dispersion term, so can put a state that dispersion binds, as it does a large adsorbed molecule, far too high.", "search": "Paths were searched with the potential PET-MAD (PET-MAD-S 1.6, learned from r²SCAN without spin), with D3(BJ) added. From 2 choices of reacting atoms it relaxed 96 poses with the bonds half made, tried to climb from 6 of them to saddles, and drove the bonds from 10 other starts, and found 7 paths, repeats included. The choices were of these sorts: SiH₃ goes to the Si atom and H to the Ge atom; SiH₃ goes to the Ge atom and H to the Si atom. 3 of the lowest paths were then tried in DFT. The record gives one that runs downhill from the gas if there is one, and otherwise the lowest, preferring those without side reactions. Each saddle has a negative curvature in DFT, and was followed down on both sides. A lower path, or another reaction altogether, may exist. Any barrier between the gas and the path's start wasn't searched for in DFT.", "clusters": "A value “on a cluster” is the slab's in ωB97M-V, plus the named method's less ωB97M-V's on H16GeSi9, which is cut from each structure around the reacting atoms, with H on its 12 cut bonds. A gas is its own cluster. Those runs are our DFT code's, all-electron and scalar-relativistic, with the functionals in x2c-TZVPPall with added diffuse functions, and with no counterpoise correction. CCSD(T) is on restricted Hartree–Fock orbitals, with a frozen core and frozen natural orbitals, in x2c-TZVPPall, and MP2 adds the step to x2c-QZVPPall with diffuse functions, without extrapolating. Whatever the cluster leaves out, such as most of a molecule's binding by dispersion, stays the hybrid's. As a test of the cut, the change from r²SCAN+rVV10 to ωB97M-V in the barrier differs by 0.02 eV between cluster and slab, or 8% of that value.", "zero_point_terms": "They are harmonic, from the vibrations of 11 atoms at and around the reacting bonds, with all the others held. Each is for r²SCAN+rVV10's own states, and needn't suit a method whose value is between others.", "warnings": "The optimiser's points go through the program's interface for dynamics, which can warn of a trajectory's energy whenever the search jumps to an unrelated structure. A real change of electronic state at a given structure shows against its single point, and is then listed as a doubt."}, "known_errors": ["This sort of step missed our check against measurements. Against 3 measured activation energies of hydrides' and HCl's sticking on Si(001) and Ge(001), with zero-point terms added and the lowest of our mechanisms for each, r²SCAN+rVV10 was off by 0.33 eV on average (98% of their mean size), and too low in each. On the same structures the error was 0.26 eV (77%) in HSE06-D3(BJ), 0.21 eV (62%) in rev-vdW-DF2, 0.19 eV (57%) in RPBE. An apparent activation energy of sticking is only a rough measure of the saddle's energy from the gas.", "In 94 random steps of this kind, a second search with two to four times the tries found a path more than 0.1 eV lower, or one with no barrier, in 6, where barriers averaged 1.0 eV. Six slower ones hadn't ended, and neither search can find a mechanism that wasn't among its routes.", "On our structures, mostly of non-metals, VASP's single points repeated 133 of r²SCAN+rVV10's barriers to 0.008 eV on average (1% of their mean size), and 159 reaction energies to 0.012 eV (1%). A finer k-mesh moved such values by under 0.01 eV on average (under 1%), and by 0.17 eV at most.", "Energies are electronic ones, extrapolated to no smearing, with no zero-point, thermal or entropy terms and no spin–orbit coupling. They hold for this slab and coverage, and the slab's size wasn't varied for this case."], "reacting_bonds": {"site_and_mechanism": "SiH₃ goes to the Ge atom and H to the Si atom", "bonds_to_form": ["Si159–Ge12", "H160–Si11"], "bonds_to_break": ["Si159–H160"]}, "outcome": "One saddle was found on the path.", "values": [{"quantity": "barrier", "definition": "The energy of the saddle less that of the path's start.", "eV": {"r²SCAN+rVV10": 0.28, "CCSD(T) on a cluster": 0.4, "HSE06-D3(BJ)": 0.32, "rev-vdW-DF2": 0.38, "RPBE": 0.37, "ωB97M-V": 0.44}, "agreement": "The slab's 4 methods with dispersion span 0.16 eV, or 57% of r²SCAN+rVV10's value.", "zero_point_term_to_add_eV": {"r²SCAN+rVV10": -0.02}}, {"quantity": "saddle's energy from the gas", "definition": "The energy of the saddle less that of the reactants apart. It's negative where the saddle lies below the gas's level.", "eV": {"r²SCAN+rVV10": -0.08, "CCSD(T) on a cluster": 0.07, "HSE06-D3(BJ)": -0.13, "rev-vdW-DF2": 0.06, "RPBE": 0.42, "ωB97M-V": 0.02}, "agreement": "The slab's 4 methods with dispersion disagree on the sign, and span 0.19 eV. RPBE, without dispersion, has the opposite sign to r²SCAN+rVV10. CCSD(T) on a cluster has the opposite sign to r²SCAN+rVV10.", "zero_point_term_to_add_eV": {"r²SCAN+rVV10": 0.02}}, {"quantity": "reverse barrier", "definition": "The energy of the saddle less that of the path's end.", "eV": {"r²SCAN+rVV10": 2.05, "CCSD(T) on a cluster": 2.27, "HSE06-D3(BJ)": 2.08, "rev-vdW-DF2": 1.91, "RPBE": 1.9, "ωB97M-V": 2.25}, "agreement": "The slab's 4 methods with dispersion span 0.34 eV, or 17% of r²SCAN+rVV10's value.", "zero_point_term_to_add_eV": {"r²SCAN+rVV10": -0.04}}, {"quantity": "largest rise", "definition": "Each method's own largest rise from one state to a later one, between the reactants and the products, among the states that it calculated. In r²SCAN+rVV10 it's from the path's start to the saddle.", "eV": {"r²SCAN+rVV10": 0.28, "CCSD(T) on a cluster": 0.4, "HSE06-D3(BJ)": 0.32, "rev-vdW-DF2": 0.38, "RPBE": 0.42, "ωB97M-V": 0.44}, "agreement": "The slab's 4 methods with dispersion span 0.16 eV, or 57% of r²SCAN+rVV10's value.", "zero_point_term_to_add_eV": {"r²SCAN+rVV10": -0.02}}, {"quantity": "adsorption energy", "definition": "The energy of the path's start less that of the reactants apart. It's negative where the gas binds, before it reacts. Only places near the reacting sites were searched.", "eV": {"r²SCAN+rVV10": -0.36, "CCSD(T) on a cluster": -0.34, "HSE06-D3(BJ)": -0.45, "rev-vdW-DF2": -0.32, "RPBE": 0.05, "ωB97M-V": -0.43}, "agreement": "The slab's 4 methods with dispersion agree on the sign, and span 0.13 eV, or 36% of r²SCAN+rVV10's value. RPBE, without dispersion, has the opposite sign to r²SCAN+rVV10.", "zero_point_term_to_add_eV": {"r²SCAN+rVV10": 0.04}}, {"quantity": "reaction energy", "definition": "The energy of the path's end less that of the reactants apart. It's negative where the step releases energy. The product is the minimum in which this path ends, and may not be the lowest.", "eV": {"r²SCAN+rVV10": -2.13, "CCSD(T) on a cluster": -2.2, "HSE06-D3(BJ)": -2.22, "rev-vdW-DF2": -1.85, "RPBE": -1.48, "ωB97M-V": -2.23}, "agreement": "The slab's 4 methods with dispersion agree on the sign, and span 0.38 eV, or 18% of r²SCAN+rVV10's value. RPBE, without dispersion, has the same sign as r²SCAN+rVV10.", "zero_point_term_to_add_eV": {"r²SCAN+rVV10": 0.06}}], "rate_constants": {"about": "log₁₀ of rates in s⁻¹ over one saddle at one site, by harmonic transition-state theory. Each takes its method's energies, and r²SCAN+rVV10's quantum vibrations of the atoms that the zero-point terms cover, with those under 50 cm⁻¹ raised to that. The spread is that of the methods with dispersion. It isn't the whole error, since tunnelling, other paths, anharmonic motion and the other atoms' entropy are left out. None is given where a barrier is too low for the theory, or from a molecule that the method binds by under 3kT. They haven't been checked against measurements, and aren't rates of growth or etching.", "tables": [{"of": "From the gas over the saddle. It's for a free site and an ideal gas at 1 Torr, and holds while adsorbed molecules mostly desorb again. None is given where they would mostly fill the site.", "rates": [{"celsius": 400, "log10_per_second": {"r²SCAN+rVV10": 3.2, "CCSD(T) on a cluster": 2.0, "HSE06-D3(BJ)": 3.6, "rev-vdW-DF2": 2.1, "RPBE": -0.6, "ωB97M-V": 2.4}, "spread_in_decades": 1.6}, {"celsius": 600, "log10_per_second": {"r²SCAN+rVV10": 3.2, "CCSD(T) on a cluster": 2.3, "HSE06-D3(BJ)": 3.5, "rev-vdW-DF2": 2.4, "RPBE": 0.3, "ωB97M-V": 2.6}, "spread_in_decades": 1.2}, {"celsius": 800, "log10_per_second": {"r²SCAN+rVV10": 3.2, "CCSD(T) on a cluster": 2.5, "HSE06-D3(BJ)": 3.5, "rev-vdW-DF2": 2.6, "RPBE": 0.9, "ωB97M-V": 2.8}, "spread_in_decades": 1.0}, {"celsius": 1000, "log10_per_second": {"r²SCAN+rVV10": 3.3, "CCSD(T) on a cluster": 2.7, "HSE06-D3(BJ)": 3.5, "rev-vdW-DF2": 2.8, "RPBE": 1.3, "ωB97M-V": 2.9}, "spread_in_decades": 0.8}]}, {"of": "From the path's start over the saddle. The molecule can desorb instead, so this doesn't rank gases by how readily they react.", "rates": [{"celsius": 400, "log10_per_second": {"r²SCAN+rVV10": 10.2, "CCSD(T) on a cluster": 9.3, "HSE06-D3(BJ)": 9.9, "rev-vdW-DF2": 9.4, "RPBE": null, "ωB97M-V": 9.0}, "spread_in_decades": 1.2}, {"celsius": 600, "log10_per_second": {"r²SCAN+rVV10": 10.7, "CCSD(T) on a cluster": 9.9, "HSE06-D3(BJ)": 10.4, "rev-vdW-DF2": 10.1, "RPBE": null, "ωB97M-V": 9.7}, "spread_in_decades": 1.0}, {"celsius": 800, "log10_per_second": {"r²SCAN+rVV10": 10.9, "CCSD(T) on a cluster": 10.3, "HSE06-D3(BJ)": 10.7, "rev-vdW-DF2": 10.4, "RPBE": null, "ωB97M-V": 10.2}, "spread_in_decades": 0.7}, {"celsius": 1000, "log10_per_second": {"r²SCAN+rVV10": null, "CCSD(T) on a cluster": null, "HSE06-D3(BJ)": 11.0, "rev-vdW-DF2": null, "RPBE": null, "ωB97M-V": 10.5}}]}, {"of": "Backwards from the path's end over the saddle.", "rates": [{"celsius": 400, "log10_per_second": {"r²SCAN+rVV10": -2.4, "CCSD(T) on a cluster": -4.0, "HSE06-D3(BJ)": -2.6, "rev-vdW-DF2": -1.3, "RPBE": -1.2, "ωB97M-V": -3.9}, "spread_in_decades": 2.7}, {"celsius": 600, "log10_per_second": {"r²SCAN+rVV10": 1.1, "CCSD(T) on a cluster": -0.2, "HSE06-D3(BJ)": 0.9, "rev-vdW-DF2": 1.9, "RPBE": 2.0, "ωB97M-V": 0.0}, "spread_in_decades": 2.1}, {"celsius": 800, "log10_per_second": {"r²SCAN+rVV10": 3.3, "CCSD(T) on a cluster": 2.2, "HSE06-D3(BJ)": 3.1, "rev-vdW-DF2": 3.9, "RPBE": 4.0, "ωB97M-V": 2.4}, "spread_in_decades": 1.7}, {"celsius": 1000, "log10_per_second": {"r²SCAN+rVV10": 4.8, "CCSD(T) on a cluster": 3.9, "HSE06-D3(BJ)": 4.6, "rev-vdW-DF2": 5.3, "RPBE": 5.4, "ωB97M-V": 4.0}, "spread_in_decades": 1.4}]}]}, "notes": ["HSE06-D3(BJ)'s values are less sure, since the program warned of the surface before the step (dispersion reference change)."], "states": {"about": "All of these are r²SCAN+rVV10's, unless a key names another method. An atom's number is its place in the cell, and a bonded neighbour is any atom within about 1.3 times the sum of the covalent radii, which at a saddle can be a mere contact. Energies count from the surface before the step, with any arriving gas far away. An imaginary wavenumber is from DFT's curvature along a direction that the optimiser's model gave, so its size is a lower limit. Stiff vibrations are the harmonic ones above 1300 cm⁻¹, of the atoms around the reacting bonds alone. Bader's charges are left out where their basins were doubtful, and on a slab with covalent bonds between like atoms, where their signs can mislead. Löwdin's are on another scale, and are too positive by the electrons that their orbitals miss, as their mean shows. A slab's gap and edges are those of the whole thin slab at its k-points, surface states and underside included, so they aren't the material's own. Those points omit Γ, so they can overstate even the slab's gap, and serve only to compare states. Where a molecule has no bound empty level, its LUMO is a state of its box. The dipole is the whole cell's, and is positive where its positive end is on top.", "in_order": [{"state": "the surface before the step", "is": "a minimum", "bonded_neighbours_Å": {"Si11": "Si23 2.33, Si27 2.33, Ge12 2.40", "Ge12": "Si11 2.40, Si24 2.46, Si28 2.46"}, "loewdin_charges_e": {"Si11": 0.26, "Ge12": -0.19, "mean of all atoms": 0.04}, "gap_eV": {"r²SCAN+rVV10": 1.22, "HSE06-D3(BJ)": 1.63}, "band_edges_from_the_vacuum_eV": {"r²SCAN+rVV10": {"highest_filled": -5.27, "lowest_empty": -4.05}, "HSE06-D3(BJ)": {"highest_filled": -5.46, "lowest_empty": -3.83}}, "dipole_e_Å": 0.15}, {"state": "the arriving gas", "is": "a molecule of SiH₄", "lengths_Å": {"Si159–H160": 1.48}, "stiff_vibrations_per_cm": [2237, 2242, 2243, 2244], "bonded_neighbours_Å": {"Si159": "H162 1.48, H161 1.48, H160 1.48, H163 1.48", "H160": "Si159 1.48"}, "loewdin_charges_e": {"Si159": 0.56, "H160": -0.08, "mean of all atoms": 0.05}, "homo_lumo_gap_eV": {"r²SCAN+rVV10": 8.81, "HSE06-D3(BJ)": 9.0}}, {"state": "the path's start", "is": "a minimum", "energy_eV": -0.36, "lengths_Å": {"Si159–Ge12": 3.68, "H160–Si11": 1.83, "Si159–H160": 1.54}, "stiff_vibrations_per_cm": [1879, 2221, 2275, 2293], "bonded_neighbours_Å": {"Si11": "H160 1.83, Si23 2.34, Si27 2.34, Ge12 2.46", "Ge12": "Si11 2.46, Si24 2.46, Si28 2.46", "Si159": "H162 1.47, H163 1.47, H161 1.48, H160 1.54", "H160": "Si159 1.54, Si11 1.83"}, "loewdin_charges_e": {"Si11": 0.25, "Ge12": -0.25, "Si159": 0.66, "H160": -0.08, "mean of all atoms": 0.04}, "gap_eV": {"r²SCAN+rVV10": 1.65, "HSE06-D3(BJ)": 2.07}, "dipole_e_Å": 0.51}, {"state": "the saddle", "is": "a saddle", "energy_eV": -0.08, "lengths_Å": {"Si159–Ge12": 2.79, "H160–Si11": 1.59, "Si159–H160": 1.77}, "angles_deg": {"H160–Si159–Ge12": 85, "Si159–H160–Si11": 112}, "imaginary_wavenumber_per_cm": 181, "stiff_vibrations_per_cm": [1776, 2123, 2204, 2246], "bonded_neighbours_Å": {"Si11": "H160 1.59, Si23 2.35, Si27 2.35, Si159 2.78, Ge12 2.47", "Ge12": "Si24 2.43, Si28 2.43, Si11 2.47, Si159 2.79", "Si159": "H163 1.48, H162 1.48, H161 1.50, H160 1.77, Si11 2.78, Ge12 2.79", "H160": "Si11 1.59, Si159 1.77"}, "loewdin_charges_e": {"Si11": 0.21, "Ge12": -0.25, "Si159": 0.64, "H160": -0.04, "mean of all atoms": 0.04}, "gap_eV": {"r²SCAN+rVV10": 1.77, "HSE06-D3(BJ)": 2.18}, "dipole_e_Å": 0.33}, {"state": "the path's end", "is": "a minimum", "energy_eV": -2.13, "lengths_Å": {"Si159–Ge12": 2.37, "H160–Si11": 1.49, "Si159–H160": 3.99}, "stiff_vibrations_per_cm": [2156, 2197, 2211, 2215], "bonded_neighbours_Å": {"Si11": "H160 1.49, Si27 2.35, Si23 2.35, Ge12 2.45", "Ge12": "Si159 2.37, Si24 2.40, Si28 2.40, Si11 2.45", "Si159": "H161 1.49, H163 1.49, H162 1.49, Ge12 2.37", "H160": "Si11 1.49"}, "loewdin_charges_e": {"Si11": 0.18, "Ge12": -0.1, "Si159": 0.44, "H160": -0.05, "mean of all atoms": 0.04}, "gap_eV": {"r²SCAN+rVV10": 1.98, "HSE06-D3(BJ)": 2.44}, "dipole_e_Å": 0.22}]}, "structures": {"about": "Positions in Å of the reacting groups and the atoms that hold them, with the vacuum along +z. The slab is periodic in its plane, so two bonded atoms may be printed a cell apart. The minima and saddles are r²SCAN+rVV10's.", "the path's start": "Si11 8.68 7.69 14.68; Ge12 11.03 7.69 15.38; Si23 7.80 5.73 13.74; Si24 11.42 5.83 13.81; Si27 7.80 9.64 13.74; Si28 11.42 9.54 13.81; Si159 8.13 7.71 17.64; H160 7.63 7.68 16.18; H161 6.86 7.72 18.40; H162 8.91 6.47 17.87; H163 8.90 8.95 17.82", "the saddle": "Si11 8.57 7.69 14.76; Ge12 10.99 7.69 15.24; Si23 7.80 5.72 13.74; Si24 11.41 5.79 13.79; Si27 7.80 9.66 13.74; Si28 11.42 9.59 13.79; Si159 9.27 7.61 17.44; H160 7.98 7.70 16.23; H161 8.00 7.56 18.23; H162 9.94 6.33 17.77; H163 9.90 8.89 17.84", "the path's end": "Si11 8.38 7.69 14.99; Ge12 10.83 7.68 15.04; Si23 7.80 5.76 13.77; Si24 11.42 5.75 13.75; Si27 7.80 9.61 13.77; Si28 11.42 9.63 13.76; Si159 11.72 7.61 17.23; H160 7.83 7.69 16.38; H161 10.92 6.69 18.08; H162 13.12 7.11 17.17; H163 11.72 8.96 17.85"}, "run_times": ["relaxations with the learned potential PET-MAD and D3(BJ) (158 atoms): 25 s on 8 vCPUs (Intel Xeon).", "r²SCAN+rVV10 relaxation in our DFT code, with the learned potential PET-MAD choosing the steps, 5 runs (158 to 163 atoms): 40 to 98 s each on 16 vCPUs (AMD EPYC).", "r²SCAN+rVV10 single point in our DFT code, with a search for lower electronic states, 8 runs (158 to 163 atoms): 82 to 135 s each on 16 vCPUs (AMD EPYC).", "search for the step's paths with the learned potential PET-MAD and D3(BJ) (163 atoms): 809 s on 16 vCPUs (Intel Xeon).", "r²SCAN+rVV10 relaxation of a molecule in our DFT code, with the learned potential PET-MAD choosing the steps (5 atoms): 19 s on 8 vCPUs (AMD EPYC).", "r²SCAN+rVV10 single point of a molecule in our DFT code, with a search for lower electronic states (5 atoms): 20 s on 8 vCPUs (AMD EPYC).", "r²SCAN+rVV10 search for saddles and their ends in our DFT code, with the learned potential PET-MAD choosing the steps (163 atoms): 787 s on 16 vCPUs (AMD EPYC).", "rev-vdW-DF2 single point of a molecule in our DFT code, with a search for lower electronic states (5 atoms): 10 s on 8 vCPUs (AMD EPYC).", "RPBE single point of a molecule in our DFT code, with a search for lower electronic states (5 atoms): 6 s on 8 vCPUs (AMD EPYC).", "HSE06-D3(BJ) single point of a molecule in our DFT code, with a search for lower electronic states (5 atoms): 15 s on 8 vCPUs (AMD EPYC).", "ωB97M-V single point of a molecule in our DFT code, with a search for lower electronic states (5 atoms): 37 s on 8 vCPUs (AMD EPYC).", "rev-vdW-DF2 single point in our DFT code, with a search for lower electronic states (158 atoms): 65 s on 16 vCPUs (AMD EPYC).", "RPBE single point in our DFT code, with a search for lower electronic states (158 atoms): 49 s on 16 vCPUs (AMD EPYC).", "HSE06-D3(BJ) single point in our DFT code, with a search for lower electronic states (158 atoms): 29 s on one H200.", "ωB97M-V single point in our DFT code, with a search for lower electronic states (158 atoms): 64 s on one H200.", "rev-vdW-DF2 single points on 3 structures in our DFT code, with a search for lower electronic states (163 atoms): 171 s on 16 vCPUs (AMD EPYC).", "RPBE single points on 3 structures in our DFT code, with a search for lower electronic states (163 atoms): 149 s on 16 vCPUs (AMD EPYC).", "HSE06-D3(BJ) single points on 3 structures in our DFT code, with a search for lower electronic states (163 atoms): 58 s on one H200.", "ωB97M-V single points on 3 structures in our DFT code, with a search for lower electronic states (163 atoms): 235 s on one H200.", "r²SCAN+rVV10 force constants by finite differences in our DFT code, 4 runs (158 to 163 atoms): 332 to 692 s each on 16 vCPUs (AMD EPYC).", "r²SCAN+rVV10 force constants by finite differences in our DFT code (5 atoms): 48 s on 8 vCPUs (AMD EPYC).", "single points of a molecule or a capped cluster in HSE06-D3(BJ), ωB97M-V, r²SCAN+rVV10, in a triple-zeta basis, in our DFT code, 5 runs (5 to 26 atoms): 3 to 45 s each on 8 vCPUs (AMD EPYC).", "CCSD(T) of a molecule or a capped cluster in a triple-zeta basis, with MP2 in a quadruple-zeta one, in our DFT code, 4 runs (21 to 26 atoms): 57 to 178 s each on 32 vCPUs (AMD EPYC).", "CCSD(T) of a molecule or a capped cluster in a triple-zeta basis, with MP2 in a quadruple-zeta one, in our DFT code (5 atoms): 4 s on 8 vCPUs (AMD EPYC)."]}